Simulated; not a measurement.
{"film": "amorphous MgAl₂O₄", "gas": "O₂", "method": "Plane-wave PAW DFT in VASP 6.6.1, at Γ, in fixed periodic cells with one neutral molecule or atom of the gas. The learned potential PET-MAD-S 1.6, with D3, proposed the sites and paths, and chose the optimiser's steps. It knows no spin, so it was shown N₂ in place of O₂. The search can therefore miss places where O₂ takes an electron from the film or reacts with it. Any structure here was then relaxed on r²SCAN+rVV10's own forces, with a cutoff of 400 eV and VASP's standard PAW datasets for most non-metals. Those settings also gave the vibrations, and leave multiple bonds such as N₂'s about 1% too long. Energies are single points at those structures, with more accurate datasets and a cutoff of 600 eV, in r²SCAN+rVV10, rev-vdW-DF2, PBE0-D3(BJ) and r²SCAN. The last lacks long-range dispersion, and any of them may prefer another site or path than the first's. O₂ is held in its triplet. Energies have no zero-point or thermal term, unless they say so.", "cells": "The film is modelled by 6 periodic cells, with no surface, which were chosen from 8 for a low energy and a wide gap. First the learned potential PET-MAD-S 1.6 quenched them from the melt at a median of about 60 K/ps, with springs to keep hot anions from pairing. r²SCAN, in an earlier build of our DFT code, then aged each by keeping whichever of over 100 local disturbances lowered it, and r²SCAN+rVV10 relaxed it to zero stress. This case tried 5 of them, with their atoms relaxed again in VASP.", "check_against_measurements": "This case has no verdict of its own. r²SCAN+rVV10's medians, with zero-point energy, were compared with measurements by marks that were set beforehand. Plain, melt-quenched amorphous SiO₂ passes, against silica glass. For He, Ne, H₂, O₂, Ar and N₂ the barriers to diffusion are off by 0.11 eV (14%) on average, and the permeabilities, at 200 to 1,000 °C, by a factor of 5. With Kr too, the permeabilities' activation energies are off by 0.16 eV (19%). Ar's barriers are too high, and O₂'s and N₂'s too low. SiO₂ of ordinary density that was built by bond switching is too open: its permeabilities are about 30 times too high, and their activation energies just miss their mark of 25%. A looser set of four barriers to diffusion, whose real films may differ from these cells, is off by 44%, and misses its mark of 35%. He's in amorphous ZrSiO₄ is within 1%, and water's is too low by under 10% in SiO₂ and by about a quarter in porous SiCOH, but H₂'s in hydrogenated carbon is six times too high. Against membranes that probably have pores or defects, with no mark, the activation energies of He and H₂ in SiC:H are six to eight times too high, and in the most methylated SiCOH, He's is about 20% too high and CO₂'s a third of the measured one. So a deposited film may pass a gas far more easily than these cells do.", "known_errors": "These are of the barrier to permeation in r²SCAN+rVV10, with percentages of the values' mean size. A case's cells scatter by 0.42 eV (37%) on average, as a standard deviation, so a median of five is itself rough. In cells of 22 films, nearly all of light elements, eight k-points or single points in a second code (our DFT code) each moved it by under 0.01 eV (under 1%) on average. Relaxing at the final settings moved it by 0.02 eV (1%), mostly through one cell that fell by a fifth. In the learned potential, eight copies of the cell with one molecule lowered it by 0.04 eV (3%) on average, and by up to 0.12 eV, in the 20 that converged. A harder search from another seed gave the same value, to 0.03 eV, in 24 of 28 cells, a lower one in two, a higher one in one, and no path in one. ", "film_alone": {"atoms_in_a_cell": {"Al": 30, "Mg": 15, "O": 60}, "density_g_per_cm3": 3.1, "median_gap_at_Γ_eV": {"r²SCAN+rVV10": 3.99, "rev-vdW-DF2": 3.42, "PBE0-D3(BJ)": 5.84, "r²SCAN": 4.06}}, "definitions": "A cell's path is the lowest that was found on which the gas can go on without end, in any one direction, through the periodic film. A window is a narrow place between two voids, and a top is a maximum of the energy along a path. The barrier to permeation is the highest top's energy minus the free gas's, and is negative where the whole path lies below that. The barrier to diffusion is that top's energy minus the cell's lowest site's, for a gas that has come to equilibrium among the sites. The gas has to stay whole, with no new covalent bond, though it may bind to a metal's ion, and H₂O, NH₃, HF and H₂ to any cation. Nothing here includes pinholes, cracks, grain boundaries, pores wider than a cell or transport after a reaction, any of which can carry far more in a real film. The potential searched the windows, dropping any hop in which the gas reacts, and it alone shows that a path joins up. DFT converged those of its tops that could be the highest, and their rivals, and then relaxed to both sides of the highest. A ring is a loop of the film's bonds at that top. The gas is followed in straight lines from the top to the minima on both sides, and may cross the smallest ring well before or after the top, which counts only if that ring is still whole. A larger ring is also named if one was found around the gas at the top. A top's lowest vibration is taken for the one along the path, and is left out. The gas's vibrations are harmonic, with the film held. One whose force constant is negative or under 0.05 eV/Å² is listed as soft, and is raised to that wherever it's used. The film's strain energy is that of its atoms as they stand, with the gas taken away, minus the relaxed film's. Two of the film's atoms count as bonded up to 0.33 Å beyond their covalent radii's sum, but not a metal to a metal, Si or Ge, nor two cations that only share an edge. A bond is listed as broken or made only if their distance also changes by more than 0.5 Å.", "cells_with_a_value": 5, "doubts": ["Some of these results are doubtful; see the notes after them."], "median_barrier_to_permeation_eV": {"r²SCAN+rVV10": 3.14, "rev-vdW-DF2": 3.26, "PBE0-D3(BJ)": 3.63, "r²SCAN": 3.48}, "methods_with_dispersion_agree_on_that": {"on_the_sign": true, "spread_eV": 0.49, "as_a_percent_of_r²SCAN+rVV10's": 16}, "median_barrier_to_diffusion_eV": {"r²SCAN+rVV10": 2.78, "rev-vdW-DF2": 2.52, "PBE0-D3(BJ)": 2.79, "r²SCAN": 2.73}, "r²SCAN+rVV10's_medians_with_the_gas's_zero-point_energy_eV": {"permeation": 3.2, "diffusion": 2.78}, "rough_permeability": {"about": "By transition-state theory at each cell's highest top alone: (kT/h) × (q_top/q_gas) × exp(−E/kT) × L²/(3V) ÷ RT. E is the barrier to permeation with no zero-point energy, L the path's repeat and V the cell's volume. q_top is the partition function of the gas's vibrations there, less the lowest, and q_gas the free ideal gas's in a unit volume, both from the bottoms of their wells. Every method takes r²SCAN+rVV10's vibrations. For a dilute gas, the flux through a film is this times the difference in pressure, divided by the thickness. It leaves out other paths and tops, tunnelling, the film's own motion and any change in the film on heating. It's therefore uncertain by a power of ten at best, and by many where the barrier is high, the film is cold or the cells differ.", "median_log10_of_mol_per_m_s_Pa": {"25 °C": {"r²SCAN+rVV10": -69.5, "rev-vdW-DF2": -71.6, "PBE0-D3(BJ)": -77.8, "r²SCAN": -75.3}, "200 °C": {"r²SCAN+rVV10": -49.6, "rev-vdW-DF2": -50.9, "PBE0-D3(BJ)": -54.8, "r²SCAN": -53.3}, "400 °C": {"r²SCAN+rVV10": -39.6, "rev-vdW-DF2": -40.4, "PBE0-D3(BJ)": -43.1, "r²SCAN": -42.1}}, "r²SCAN+rVV10's_in_each_cell": {"25 °C": [-88.0, -69.5, -74.4, -69.3, -67.9], "200 °C": [-61.2, -49.6, -52.8, -49.6, -48.6], "400 °C": [-47.5, -39.5, -41.8, -39.6, -38.8]}}, "by_cell": {"cell 1": {"search": "The potential tried 70 windows and relaxed 212 hops among 95 sites, in 88,046 force calls. The path repeats after 14.9 Å. DFT was run at 5 of its 22 tops, and at 11 of rival paths.", "highest_top": {"energy_above_the_free_gas_eV": {"r²SCAN+rVV10": 4.25, "rev-vdW-DF2": 4.58, "PBE0-D3(BJ)": 4.75, "r²SCAN": 4.51}, "r²SCAN+rVV10": {"it_is": "a converged saddle", "zero-point_energy_above_the_free_gas's_eV": 0.05, "gas's_wavenumbers_per_cm": [240, 240, 300, 360, 1230], "gas's_bonds_Å": [1.294], "nearest_contacts_Å": "O···Al 2.22, O···O 2.27, O···Mg 2.28, O···O 2.36, O···O 2.38, O···O 2.39", "gas's_Bader_charge": -0.57, "gas's_share_of_its_free_spin": 0.75, "from_its_centre_to_the_untouched_film's_nearest_atom_Å": 1.93, "film's_largest_move_Å": "O 1.77", "film's_strain_energy_eV": 2.7, "part_of_that_which_stays_once_the_film_is_relaxed_without_the_gas_eV": 1.78, "film's_bonds_changed": {"broken": {"Al–O": 2, "Mg–O": 2}, "made": {"Al–O": 2, "Mg–O": 5}}, "gas's_atoms_from_its_centre_Å": "O 0.41 0.42 -0.28; O -0.41 -0.42 0.28", "film's_atoms_within_4_Å_of_that_centre": "Mg 1.58 -1.53 -0.45; Al 0.97 0.94 1.80; O 1.59 -0.82 1.52; O -0.40 2.00 1.32; Al -2.00 0.80 -1.28; O -2.45 0.54 0.54; O -2.14 -0.98 -1.27; O 1.70 -0.40 -2.08; O 0.02 -2.78 -0.15; O -1.13 2.35 -1.31; Al -0.21 3.07 -0.05; Al 0.30 -0.53 -3.11; Al -1.35 -2.58 -1.27; O -1.07 0.59 -2.94; Mg 0.36 -2.72 1.75; Al -3.02 -1.19 0.32; O -0.18 -2.10 -2.60; Al -2.23 1.78 1.86; O 2.40 2.02 1.45; O 0.31 0.62 3.40; O 1.43 3.68 -0.33; O -2.65 -2.97 0.13; Al 2.92 0.69 -2.64"}}, "barrier_to_diffusion_eV": {"r²SCAN+rVV10": 3.09, "rev-vdW-DF2": 3.36, "PBE0-D3(BJ)": 3.12, "r²SCAN": 3.02}, "the_step_across_that_top_in_r²SCAN+rVV10": {"gas's_move_Å": 1.9, "film's_largest_move_Å": 0.6, "smallest_ring_found_that_the_gas_passes_through": "Al₄MgO₅", "top_above_the_minima_on_its_two_sides,_at_the_relaxations'_settings_eV": [1.17, 0.98]}}, "cell 2": {"search": "The potential tried 72 windows and relaxed 135 hops among 76 sites, in 75,795 force calls. The path repeats after 14.7 Å. DFT was run at 4 of its 11 tops, and at 8 of rival paths.", "highest_top": {"energy_above_the_free_gas_eV": {"r²SCAN+rVV10": 3.14, "rev-vdW-DF2": 2.99, "PBE0-D3(BJ)": 3.63, "r²SCAN": 3.48}, "r²SCAN+rVV10": {"it_is": "a converged saddle", "zero-point_energy_above_the_free_gas's_eV": 0.06, "gas's_wavenumbers_per_cm": [260, 280, 330, 350, 1370], "gas's_bonds_Å": [1.258], "nearest_contacts_Å": "O···O 2.21, O···Mg 2.32, O···O 2.34, O···O 2.38, O···Al 2.39, O···O 2.44", "gas's_Bader_charge": -0.39, "gas's_share_of_its_free_spin": 0.83, "from_its_centre_to_the_untouched_film's_nearest_atom_Å": 1.61, "film's_largest_move_Å": "O 0.83", "film's_strain_energy_eV": 1.54, "film's_bonds_changed": {"made": {"Mg–O": 1}}, "gas's_atoms_from_its_centre_Å": "O -0.06 -0.62 -0.07; O 0.06 0.62 0.07", "film's_atoms_within_4_Å_of_that_centre": "O 0.65 -0.64 2.20; O -2.39 0.30 0.30; O -0.40 0.97 -2.20; Mg -1.17 0.12 2.18; Al -1.86 1.16 -1.25; O 1.17 -1.80 -1.47; Mg 1.37 1.72 -1.51; O 2.44 1.11 0.32; Al 2.08 0.28 1.84; Mg -2.24 -1.86 -0.10; O -1.43 -1.50 -2.07; Al 0.18 -0.64 -2.89; O -0.39 2.00 2.24; Al 0.43 -2.37 1.85; O -1.39 -2.20 1.74; O 1.89 0.12 -2.91; Al 2.73 -1.18 -2.05; O 0.82 -3.61 0.67; Al 1.07 -3.51 -1.05; O 3.15 -1.16 1.95; O -2.15 2.84 -1.63; O 0.80 3.77 -0.74; O -3.18 0.61 -2.30"}}, "barrier_to_diffusion_eV": {"r²SCAN+rVV10": 2.8, "rev-vdW-DF2": 2.52, "PBE0-D3(BJ)": 3.05, "r²SCAN": 2.83}, "the_step_across_that_top_in_r²SCAN+rVV10": {"gas's_move_Å": 3.2, "film's_largest_move_Å": 1.1, "smallest_ring_found_that_the_gas_passes_through": "Al₂Mg₂O₄", "larger_ring_found_around_the_gas_at_the_top": "Al₃Mg₂O₅", "top_above_the_minima_on_its_two_sides,_at_the_relaxations'_settings_eV": [1.7, 0.18]}}, "cell 3": {"search": "The potential tried 71 windows and relaxed 164 hops among 85 sites, in 75,628 force calls. The path repeats after 10.3 Å. DFT was run at 2 of its 12 tops, and at 5 of rival paths. It found a dip beside the highest, and so searched on beyond that.", "highest_top": {"energy_above_the_free_gas_eV": {"r²SCAN+rVV10": 3.42, "rev-vdW-DF2": 3.28, "PBE0-D3(BJ)": 4.21, "r²SCAN": 3.74}, "r²SCAN+rVV10": {"it_is": "the highest of a few structures that were relaxed across the path, as no saddle converged near the proposed one", "zero-point_energy_above_the_free_gas's_eV": 0.05, "gas's_wavenumbers_per_cm": [250, 290, 380, 410, 1070], "gas's_bonds_Å": [1.328], "nearest_contacts_Å": "O···Al 2.02, O···Mg 2.19, O···Al 2.24, O···O 2.25, O···Al 2.31, O···O 2.49", "gas's_Bader_charge": -0.79, "gas's_share_of_its_free_spin": 0.61, "from_its_centre_to_the_untouched_film's_nearest_atom_Å": 1.05, "film's_largest_move_Å": "O 1.28", "film's_strain_energy_eV": 2.89, "film's_bonds_changed": {"broken": {"Al–O": 1, "Mg–O": 2}, "made": {"Al–O": 1, "Mg–O": 1}}, "gas's_atoms_from_its_centre_Å": "O 0.05 -0.16 -0.64; O -0.05 0.16 0.64", "film's_atoms_within_4_Å_of_that_centre": "Al -0.76 -1.64 1.24; O 0.66 2.02 -0.69; O -2.14 -1.15 0.18; Mg -1.96 -0.12 -1.49; Al -0.75 2.33 0.33; O 1.06 -2.03 1.07; Al 1.81 0.93 -1.52; O 2.80 0.00 -0.30; Al 2.26 -1.68 -0.19; O -2.23 1.85 -0.53; O 1.52 -1.85 -1.75; O -1.17 -0.99 2.80; O -1.13 2.15 2.10; O -1.44 1.29 -2.98; O 1.32 0.61 -3.26; O -2.11 -1.81 -2.40; O -1.25 -3.34 1.04; O 1.08 0.95 3.50; Mg -2.10 -3.15 -0.78; Al -3.68 -0.85 0.90; Al 0.05 -0.51 3.94"}}, "barrier_to_diffusion_eV": {"r²SCAN+rVV10": 2.11, "rev-vdW-DF2": 1.84, "PBE0-D3(BJ)": 2.59, "r²SCAN": 2.09}}, "cell 4": {"search": "The potential tried 72 windows and relaxed 115 hops among 72 sites, in 67,441 force calls. The path repeats after 10.2 Å. DFT was run at 3 of its 7 tops, and at 8 of rival paths.", "highest_top": {"energy_above_the_free_gas_eV": {"r²SCAN+rVV10": 3.11, "rev-vdW-DF2": 3.02, "PBE0-D3(BJ)": 3.58, "r²SCAN": 3.45}, "r²SCAN+rVV10": {"it_is": "a structure that was relaxed across the path, where the energy was still rising", "zero-point_energy_above_the_free_gas's_eV": 0.05, "gas's_wavenumbers_per_cm": [230, 290, 400, 470, 1110], "gas's_bonds_Å": [1.359], "nearest_contacts_Å": "O···Al 1.90, O···Mg 2.01, O···O 2.42, O···O 2.42, O···Al 2.45, O···O 2.55", "gas's_Bader_charge": -1.0, "gas's_share_of_its_free_spin": 0.45, "from_its_centre_to_the_untouched_film's_nearest_atom_Å": 1.03, "film's_largest_move_Å": "O 1.76", "film's_strain_energy_eV": 4.21, "part_of_that_which_stays_once_the_film_is_relaxed_without_the_gas_eV": 0.53, "film's_bonds_changed": {"broken": {"Mg–O": 6}, "made": {"Mg–O": 5}}, "gas's_atoms_from_its_centre_Å": "O -0.37 0.56 -0.09; O 0.37 -0.56 0.09", "film's_atoms_within_4_Å_of_that_centre": "Al 0.93 -1.23 -1.60; Mg -1.78 0.64 1.35; O -2.19 -0.99 0.31; O 1.41 1.96 1.18; O 2.33 0.12 -1.42; Al -1.12 -2.48 0.36; Al 2.43 1.29 -0.10; O -0.47 -0.85 -2.64; O 0.21 -2.75 -0.93; O -0.77 0.08 2.81; O -2.55 0.98 -1.49; Al 0.39 -1.17 2.86; Al -1.31 0.66 -2.76; O 0.16 -2.60 1.83; O -1.71 2.57 0.89; O 2.02 -0.67 2.69; Al 0.04 3.22 1.25; O -0.23 2.08 -3.04; Al -2.59 2.55 -0.68; Al -3.56 -0.63 -0.82; Mg 2.52 1.23 2.68; O 3.76 0.59 1.02; O 3.36 -2.10 -0.50"}}, "barrier_to_diffusion_eV": {"r²SCAN+rVV10": 2.48, "rev-vdW-DF2": 2.3, "PBE0-D3(BJ)": 2.61, "r²SCAN": 2.5}}, "cell 5": {"search": "The potential tried 70 windows and relaxed 166 hops among 86 sites, in 83,977 force calls. The path repeats after 10.5 Å. DFT was run at 6 of its 20 tops, and at 10 of rival paths.", "highest_top": {"energy_above_the_free_gas_eV": {"r²SCAN+rVV10": 3.05, "rev-vdW-DF2": 3.26, "PBE0-D3(BJ)": 3.36, "r²SCAN": 3.32}, "r²SCAN+rVV10": {"it_is": "a converged saddle", "zero-point_energy_above_the_free_gas's_eV": 0.05, "gas's_wavenumbers_per_cm": [210, 260, 300, 330, 1270], "gas's_bonds_Å": [1.279], "nearest_contacts_Å": "O···Al 2.15, O···O 2.25, O···O 2.35, O···O 2.36, O···O 2.46, O···O 2.60", "gas's_Bader_charge": -0.39, "gas's_share_of_its_free_spin": 0.83, "from_its_centre_to_the_untouched_film's_nearest_atom_Å": 1.21, "film's_largest_move_Å": "Al 1.35", "film's_strain_energy_eV": 1.87, "part_of_that_which_stays_once_the_film_is_relaxed_without_the_gas_eV": 1.25, "film's_bonds_changed": {"broken": {"Al–O": 1, "Mg–O": 1}, "made": {"Al–O": 2, "Mg–O": 1}}, "gas's_atoms_from_its_centre_Å": "O 0.05 -0.40 -0.50; O -0.05 0.40 0.50", "film's_atoms_within_4_Å_of_that_centre": "Al -1.90 -0.74 0.31; O -0.07 2.17 -1.05; O -0.99 -1.39 1.71; O -2.20 0.46 -0.99; O 2.11 -1.26 -0.77; Al 2.48 -0.42 0.67; O 2.31 1.43 0.82; O 1.69 -1.01 2.12; Al 1.37 2.61 -0.22; O -2.11 -2.27 -0.46; Al -1.82 2.22 -1.35; Al 0.61 -2.47 2.15; Al 1.70 -1.47 -2.46; O 0.11 -1.37 -3.28; Mg 1.20 0.37 3.42; O 0.45 -3.57 0.79; O -3.53 -0.20 1.24; O -1.56 2.57 2.30; Mg -1.62 -3.30 1.19; Al 0.51 2.70 -2.83; Mg -1.97 -0.92 3.31"}}, "barrier_to_diffusion_eV": {"r²SCAN+rVV10": 2.78, "rev-vdW-DF2": 2.89, "PBE0-D3(BJ)": 2.79, "r²SCAN": 2.73}, "the_step_across_that_top_in_r²SCAN+rVV10": {"gas's_move_Å": 2.8, "film's_largest_move_Å": 0.8, "smallest_ring_found_that_the_gas_passes_through": "Al₅O₅", "top_above_the_minima_on_its_two_sides,_at_the_relaxations'_settings_eV": [0.56, 0.23]}}}, "notes_on_the_results": {"doubts": ["The gas broke up or bonded to the film in r²SCAN+rVV10's runs at 3 of 75 sites and tops. Those runs are left out. Many starts force it into tight places, so that share isn't a likelihood. Such a reaction could hold it more tightly, or carry it through in another form. A path also has to go round any hop in which it reacts, which can make the barrier far higher.", "At cell 1's highest top, the gas has taken 0.6 of an electron, so it's partly an ion, which semilocal functionals tend to favour.", "At cell 1's highest top, some of the gas's spin has passed to the film.", "In cell 1, r²SCAN+rVV10 confirmed no saddle at 1 of the path's tops, and slid well aside and below the proposal there, so the value may be too low.", "In cell 1, r²SCAN+rVV10 failed at 1 of the proposed tops, which the path then had to avoid, so it may be too high.", "The search in cell 1 stopped at its limit, so a lower path is more likely to have been missed there.", "At cell 1's lowest site, the gas has taken 0.4 of an electron, so it's partly an ion, which semilocal functionals tend to favour.", "At cell 2's highest top, the gas has taken 0.4 of an electron, so it's partly an ion, which semilocal functionals tend to favour.", "In cell 2, r²SCAN+rVV10 failed at 1 of the proposed tops, which the path then had to avoid, so it may be too high.", "The search in cell 2 stopped at its limit, so a lower path is more likely to have been missed there.", "The relaxations from the two sides of cell 3's highest top ended in about the same place, so DFT hasn't shown what it joins.", "At cell 3's highest top, the gas has taken 0.8 of an electron, so it's partly an ion, which semilocal functionals tend to favour.", "At cell 3's highest top, some of the gas's spin has passed to the film.", "At cell 3's highest top, r²SCAN+rVV10's gap is only 0.22 eV, so another electronic state may be lower.", "The search in cell 3 stopped at its limit, so a lower path is more likely to have been missed there.", "In r²SCAN+rVV10 the gas reacts with the film on its way down from cell 4's highest top. That top is still counted, but the gas wouldn't stay whole on that path.", "At cell 4's highest top, no saddle was accepted, and the energy was still rising along the proposed direction, so that value could be too low or too high.", "At cell 4's highest top, the gas has taken 1.0 of an electron, so it's partly an ion, which semilocal functionals tend to favour.", "At cell 4's highest top, some of the gas's spin has passed to the film.", "The search in cell 4 stopped at its limit, so a lower path is more likely to have been missed there.", "At cell 5's highest top, the gas has taken 0.4 of an electron, so it's partly an ion, which semilocal functionals tend to favour.", "The search in cell 5 stopped at its limit, so a lower path is more likely to have been missed there."]}, "run_times": ["r²SCAN+rVV10 relaxation and vibrations of the free gas, in VASP (2 atoms): 442 s on 16 vCPUs (AMD EPYC).", "single points in r²SCAN+rVV10, then rev-vdW-DF2, then r²SCAN, then PBE0-D3(BJ), in VASP, 16 runs (2 to 107 atoms): 340 to 3,622 s each on 16 vCPUs (AMD EPYC, Intel Xeon).", "r²SCAN+rVV10 relaxation of the film alone, in VASP, 11 runs (105 atoms): 123 to 921 s each on 16 vCPUs (AMD EPYC, Intel Xeon).", "the search for sites and paths with the learned potential PET-MAD-S 1.6, 5 runs (107 atoms): 7,788 to 10,985 s each on 16 vCPUs (AMD EPYC, Intel Xeon).", "r²SCAN+rVV10 relaxation of the gas at a site, in VASP, 13 runs (107 atoms): 317 to 2,049 s each on 16 vCPUs (AMD EPYC, Intel Xeon).", "r²SCAN+rVV10 search for the saddle at a top, in VASP, 64 runs (107 atoms): 738 to 10,494 s each on 16 vCPUs (AMD EPYC, Intel Xeon).", "r²SCAN+rVV10 relaxations from both sides of the highest top, in VASP, 5 runs (107 atoms): 1,136 to 5,180 s each on 16 vCPUs (AMD EPYC, Intel Xeon).", "single points in r²SCAN+rVV10, in VASP, 10 runs (105 atoms): 147 to 506 s each on 16 vCPUs (AMD EPYC, Intel Xeon).", "r²SCAN+rVV10 vibrations of the gas in the held film, in VASP, 10 runs (107 atoms): 808 to 1,598 s each on 16 vCPUs (AMD EPYC, Intel Xeon)."]}